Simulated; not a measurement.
{"formula": "Sr2Ni2In", "space_group": "Cmmm", "property": "orbital make-up of the electronic states", "method": {"name": "r²SCAN, with Löwdin's projections of the states", "program": "our DFT code", "known_error": "In our tests on 61 crystals, our DFT code and VASP agreed within 0.05 eV on a centre and 1 point on a share nine times in ten, but another choice of orbitals often changes a share by 10 to 60% of itself, and typically moves a centre by 0.1 eV, or by 0.3 for an early metal's d and 0.7 for a metal's p."}, "notes": ["Our DFT code projects the states on free atoms' orbitals, made orthogonal by Löwdin's method, and our own script averages over energy, so counts and shares are approximate.", "A shell's centre is the mean energy of the middle 80% of its filled states, over all its element's atoms, and its marks are the means around their 10% and 90% points. Its count includes its share of the bonds, so a formally empty shell has one too.", "Energies are from the Fermi level, and states are counted down to −12 eV, or −17 for In 5s and In 5p. A shell may have gaps between its marks, so its centre is a mean and needn't be a level. Weight in a distant band can pull a mark far out, and the centre too.", "Densities of states are of both spins, and are converged to about 5%, except beside narrow peaks and in dips. Those at the Fermi level are averaged over about 0.1 eV, so beside a steep edge they take in its tail.", "The rest of the states lies in shells that aren't named, such as most elements' outer s, or in no orbital, as between the atoms. Most metals' empty p shells aren't projected on, so their neighbours' counts and shares take in part of that weight.", "The empty d shell of Sr is projected on for the shares, and not for the counts.", "The d shell of Sr is wide enough to take in part of the neighbours' states, so its weight at the Fermi level can be too high.", "These states are calculated without spin–orbit coupling, which would split In 5p."], "caution": "The crystal's structure or ground state is in some doubt; see the notes after the results.", "structure": {"cell": {"a": 4.036, "b": 13.672, "c": 4.417}, "sites": [["Sr", "4i", 0, 0.1349, 0], ["Ni", "4j", 0, 0.294, 0.5], ["In", "2c", 0.5, 0, 0.5]], "relaxed_in": "r²SCAN", "starting_structure": "a calculated one from the Alexandria database"}, "values": {"filled_shells": {"Ni 3d": {"electrons_per_atom": 9.0, "centre_eV": -1.55, "lower_mark_eV": -2.4, "upper_mark_eV": -0.6}, "In 5s": {"electrons_per_atom": 1.6, "centre_eV": -5.35, "lower_mark_eV": -6.4, "upper_mark_eV": -2.4}, "In 5p": {"electrons_per_atom": 2.6, "centre_eV": -1.54, "lower_mark_eV": -3.5, "upper_mark_eV": -0.3}}, "states_at_the_fermi_level_per_eV_per_atom": 0.59, "mean_states_per_eV_per_atom_in_ranges_from_the_fermi_level": {"−1.5 to 0 eV": 1.49, "−0.3 to 0 eV": 0.78, "0 to 0.3 eV": 0.58, "0 to 1.5 eV": 0.66}, "shares_at_the_fermi_level_percent": {"Ni 3d": 47, "Sr 4d": 20, "In 5p": 20, "In 5s": 1, "the rest": 12}, "states_at_the_fermi_level_per_eV_per_atom_of_its_element": {"Sr 4d": 0.3, "Ni 3d": 0.69, "In 5s": 0.039, "In 5p": 0.58}}, "ground_state": {"method": "r²SCAN", "program": "our DFT code", "energy_above_hull_meV_per_atom": 122, "magnetic_order": "ferromagnetic", "kind_of_order_is_decided_in_this_method": false}, "notes_on_the_results": {"notes": ["Within 1.5 eV of the Fermi level the density of states, per eV and atom and averaged over about 0.1 eV, is highest (2.38) at −1.30 eV. It stays above half of that from −2.48 to −0.63 eV, which reaches beyond those 1.5 eV. Within 1.5 eV of the Fermi level it is lowest (0.55) at +0.05 eV.", "The remaining notes are on the crystal's structure and ground state.", "Another structure of this formula, one built by analogy with a form of Sr₂Pd₂In, in space group C2/c, lies 29 meV per atom below the crystal.", "The magnetic order is undecided, since the lowest states are too close to rank with confidence. DFT often gives a metal weak moments that the real one lacks, so this one's may not be real."]}, "run_times": {"this_property": ["Our DFT code, r²SCAN single point with density of states, 2 runs (5 atoms, 648 k-points, 4,335-point k-mesh for the density of states, spin-polarised): 53 to 73 s each on 16 vCPUs (Intel Xeon).", "Of these, the runs added for the analysis of the shells (methods run: r²SCAN) used 14 vCPU-minutes.", "Of these, the runs added for the analysis of the Fermi level (methods run: r²SCAN) used 19 vCPU-minutes.", "A calculation may also rest on runs that weren't added for it."]}}